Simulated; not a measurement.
{"material": "amorphous As₂₃Sn₁₂Te₆₅", "family": "selector and phase-change alloys", "design": {"base": "Te", "second": "As", "second_percent": 23, "third": "Sn", "third_percent": 12, "fourth": null, "fourth_percent": 0}, "nominal_atomic_percent": {"As": 23.0, "Sn": 12.0, "Te": 65.0}, "method": "A learned potential (a NEP) cooled 6 melts of about 100 atoms (starting temperature 1200 K) at 0.7 to 2.1 K/ps, under 0.3 GPa, and another, PET-MAD, annealed them. r²SCAN+rVV10 then relaxed each glass's atoms and volume at 0 K. The melts were cooled under a load, which was chosen to bring six trial glasses near their measured densities. So fast a quench leaves more disorder than a real glass has, and the composition may really crystallise or unmix. The cells were relaxed in r²SCAN+rVV10 at one k-point, without spin, first by VASP and then more tightly by our DFT code, which moved a cell's atoms by up to 0.49 Å. The density, the neighbours, the spectrum and HSE06's levels are our DFT code's, of the cells as it left them. The moduli, the formation energy and any dielectric constant are VASP's, of the cells as VASP had left them. A cell counts as relaxed if no force is over 0.15 eV/Å. A learned potential proposes how the ions follow a strain or a field, and directions in which it slides are pinned. That can leave one cell's modulus a fifth too high. The moduli are Voigt's averages, an upper bound. Neighbours are counted within 0.4 Å of the sum of their covalent radii but not across four-membered rings, and their means are over the atoms. The mean bond length averages each kind of bond's median. The formation energy is from the elements' crystals and molecules, whose runs had their own cutoff and k-meshes, with no correction. The electrons' responses are plain r²SCAN's. The spectrum is our DFT code's, of independent electrons on a 2×2×2 mesh, with the empty bands raised by HSE06's shift. Tauc's line is fitted where α is 100,000 to 400,000 per cm. The index is at 1550 nm, from that spectrum alone. The index leaves out the defects' absorption, below the Tauc gap or under 0.25 eV in r²SCAN. A nearly gapless cell's index can be a fifth from the others'. The gap between a cell's HSE06 levels is left out where its gap at Γ in r²SCAN+rVV10 is under 0.25 eV, as such a cell may have a lower state with spin. In plain r²SCAN the mean gap of the cells whose HSE06 gaps are given is 0.39 eV at Γ, but 0.20 eV on the spectrum's mesh, so a gap at Γ can overstate a cell's band gap.", "check_against_measurements": {"summary": "Against measurements on chalcogenide films and glasses, this method's mean error, and its root-mean-square error in a change, were: density 3% low and 4% (32 cases, and 1 with no value); Young's modulus 14% low and 20% (32 cases); index 7% high and 11% (18 cases); dielectric constant κ 4% high and 24% (8 cases, and 2 with no value); Tauc gap 22% low and 29% (27 cases). Over amorphous materials of all sorts, they were 1% high and 2% for 50 bond lengths, and 1% high and 13% for 53 coordination numbers. Between like materials the Tauc gap did no better than predicting no change. There were too few cases to judge dielectric constant κ. No formation energy or thermal conductivity was compared. The check didn't have our DFT code's relaxation, spectra and levels, so the errors with those are untested.", "properties": {"density": {"bar": "met", "least_change_taken_as_resolved": "10%"}, "Young's modulus": {"bar": "missed, with an error in a change of 20%, against a bar of 13% and 44% for predicting no change", "least_change_taken_as_resolved": "22%"}, "refractive index": {"bar": "missed, with an error in a change of 11%, against a bar of 3.5% and 22% for predicting no change", "least_change_taken_as_resolved": "13%"}, "mean bond length": {"bar": "missed, with an error in a change of 2.7% among films, against a bar of 2% and 22% for predicting no change", "least_change_taken_as_resolved": "4%"}, "mean coordination number": {"bar": "missed, with an error in a change of 13% (15% among films), against a bar of 10% and 69% for predicting no change", "least_change_taken_as_resolved": "17%"}}, "failed": {"Tauc gap, between like materials": "an error in a change of 29%, against a bar of 9% and 24% for predicting no change"}}, "density_g_per_cm3": {"mean": 5.663, "standard_error": 0.04, "cells": 6}, "youngs_modulus_gpa": null, "refractive_index": {"mean": 4.857, "standard_error": 0.13, "cells": 6}, "tauc_gap_ev": {"mean": 0.434, "standard_error": 0.059, "cells": 6}, "mean_coordination": {"mean": 2.583, "standard_error": 0.022, "cells": 6}, "mean_bond_length_angstrom": {"mean": 2.785, "standard_error": 0.006, "cells": 6}, "formation_energy_ev_per_atom": {"mean": 0.043, "standard_error": 0.002, "cells": 6}, "reuss_lower_bound_on_youngs_modulus_gpa": null, "neighbours": {"As": {"As": {"number": 0.826, "median_distance_angstrom": 2.498}, "Sn": {"number": 0.022, "median_distance_angstrom": 2.756}, "Te": {"number": 2.188, "median_distance_angstrom": 2.651}}, "Sn": {"As": {"number": 0.042, "median_distance_angstrom": 2.756}, "Te": {"number": 3.542, "median_distance_angstrom": 2.977}}, "Te": {"As": {"number": 0.774, "median_distance_angstrom": 2.651}, "Sn": {"number": 0.654, "median_distance_angstrom": 2.977}, "Te": {"number": 0.81, "median_distance_angstrom": 2.837}}}, "spectrum": {"note": "Near and below the gap it includes the defect states that so fast a quench leaves. There one cell's transition can dominate, and so coarse a mesh can exaggerate it. Points that those lowest transitions dominate are left out.", "photon_energy_ev": [0.9, 1.4, 1.9, 2.4, 2.9, 3.4], "epsilon_2": [10.153, 14.786, 18.151, 19.248, 17.616, 15.001]}, "each_cells_hse06_gap_between_levels_at_gamma_ev": [0.59, 0.463, 0.502, null, null, 0.755], "hse06_shift_of_the_spectrum_ev": 0.249, "each_cells_refractive_index": [4.784, 5.161, 4.768, 4.319, 5.228, 4.869], "notes_on_the_results": {"why_null": "Values of youngs_modulus_gpa and reuss_lower_bound_on_youngs_modulus_gpa that aren't known to be sound are left out.", "remarks": ["1 of the 6 melts showed Bragg peaks at first, and ended amorphous only when cooled again, faster.", "Cell 1 gave no response to a field. As VASP had left it, its gap in r²SCAN is under 0.25 eV, which is too narrow for a finite field.", "Cell 2 gave no response to a field. As VASP had left it, its gap in r²SCAN is under 0.25 eV, which is too narrow for a finite field.", "Cell 3 gave no response to a field. As VASP had left it, its gap in r²SCAN is under 0.25 eV, which is too narrow for a finite field.", "Cell 4 gave no response to a field. As VASP had left it, its gap in r²SCAN is under 0.25 eV, which is too narrow for a finite field.", "HSE06's highest filled and lowest empty levels at Γ may be a defect's.", "HSE06's shift is how much further apart it puts the six levels on each side of the gap, on average, than r²SCAN does.", "Tauc's line is fitted to the cells' mean r²SCAN spectrum of independent electrons, raised by HSE06's shift, where α is 100,000 to 400,000 cm⁻¹.", "The cells that have a spectrum have a mean density of 5.663 g/cm³.", "These cells' mean spectrum absorbs at the index's wavelength (α is about 80,000 cm⁻¹), so that figure is the real part."]}, "run_times": ["melt and quench on a learned NEP in LAMMPS, and an anneal on PET-MAD-S 1.6, 6 runs (97 to 103 atoms): 1,506 to 1,629 s each on 4 vCPUs (AMD EPYC).", "r²SCAN+rVV10 relaxation in our DFT code, 6 runs (97 to 103 atoms): 110 to 352 s each on 8 vCPUs (AMD EPYC, Intel Xeon).", "r²SCAN optical spectrum and HSE06 levels in our DFT code, 6 runs (97 to 103 atoms): 148 to 242 s each on 16 vCPUs (AMD EPYC, Intel Xeon)."]}